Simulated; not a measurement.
{"formula": "Sr2NCl", "space_group": "R-3m", "property": "orbital make-up of the electronic states", "method": {"name": "r²SCAN, with Löwdin's projections of the states", "program": "our DFT code", "known_error": "In our tests on 61 crystals, our DFT code and VASP agreed within 0.05 eV on a centre and 1 point on a share nine times in ten, but another choice of orbitals often changes a share by 10 to 60% of itself, and typically moves a centre by 0.1 eV, or by 0.3 for an early metal's d and 0.7 for a metal's p."}, "notes": ["Our DFT code projects the states on free atoms' orbitals, made orthogonal by Löwdin's method, and our own script averages over energy, so counts and shares are approximate.", "A shell's centre is the mean energy of the middle 80% of its filled states, over all its element's atoms, and its marks are the means around their 10% and 90% points. Its count includes its share of the bonds, so a formally empty shell has one too.", "What a shell has below the lowest energy that is counted, as in the 2s bands of N, O and F, is left out, so its count can be short.", "Energies are from the valence-band top, and states are counted down to −12 eV. A shell may have gaps between its marks, so its centre is a mean and needn't be a level. Weight in a distant band can pull a mark far out, and the centre too.", "The shares of the highest filled and the lowest empty state are means over any states that are degenerate with them. Those within 0.3 eV can differ, since a flatter band nearby can outweigh that state.", "The rest of the states lies in shells that aren't named, such as most elements' outer s, or in no orbital, as between the atoms. Most metals' empty p shells aren't projected on, so their neighbours' counts and shares take in part of that weight.", "The empty d shell of Sr is projected on for the shares, and not for the counts.", "The d shell of Sr is wide enough to take in part of the neighbours' states, so its weight in the filled states can be too high.", "The remaining notes are on the crystal's structure and ground state.", "The gap in r²SCAN is typically 20 to 30% too narrow, by our tests."], "values": {"filled_shells": {"N 2p": {"electrons_per_atom": 4.9, "centre_eV": -0.32, "lower_mark_eV": -0.8, "upper_mark_eV": 0.0}, "Cl 3p": {"electrons_per_atom": 5.8, "centre_eV": -4.88, "lower_mark_eV": -5.4, "upper_mark_eV": -4.3}}, "shares_within_0.3_eV_of_the_valence_band_top_percent": {"N 2p": 75, "Sr 4d": 20, "the rest": 4}, "shares_within_0.3_eV_of_the_conduction_band_bottom_percent": {"Sr 4d": 94, "N 2p": 1, "Cl 3p": 1, "the rest": 4}, "shares_of_the_highest_filled_state_percent": {"N 2p": 77, "Sr 4d": 19, "Cl 3p": 1, "the rest": 3}, "shares_of_the_lowest_empty_state_percent": {"Sr 4d": 96, "the rest": 4}}, "structure": {"cell": {"a": 3.889, "c": 21.106}, "sites": [["Sr", "6c", 0, 0, 0.2698], ["N", "3a", 0, 0, 0], ["Cl", "3b", 0, 0, 0.5]], "relaxed_in": "r²SCAN", "starting_structure": "a measured one from the Crystallography Open Database"}, "ground_state": {"method": "r²SCAN", "program": "our DFT code", "energy_above_hull_meV_per_atom": 0, "magnetic_order": "none"}, "run_times": {"this_property": ["Our DFT code, r²SCAN single point with density of states, 2 runs (4 atoms, 8×8×8 k-mesh, 17×17×17 k-mesh for the density of states): 8 s each on 16 vCPUs (AMD EPYC).", "Of these, the runs added for the analysis of the shells (methods run: r²SCAN) used 2.1 vCPU-minutes.", "Of these, the runs added for the analysis of the band edges (methods run: r²SCAN) used 2.1 vCPU-minutes.", "A calculation may also rest on runs that weren't added for it."]}}